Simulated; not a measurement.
{"formula": "W4FeIr5", "space_group": "P4/mmm", "property": "magnetic ground state among collinear orders", "method": {"name": "r²SCAN", "program": "dft", "known_error": "On metals of V to Ni other than oxides and halides in our tests, it told rightly whether a magnet has a net moment or is an antiferromagnet in 82 of 96, made strong magnets' net moments 14% too large on average, and gave moments to 13 of 22 that have no magnetic order. Its competing phases and elements may have used any of our builds. Put on one zero, their energies agreed within 0.13 meV per atom in nine of ten, but about one magnetic run in fifty ended in another state."}, "notes": ["The moments are spins alone, and a site's is that within a sphere whose radius is about 0.4 of its atom's shortest bond.", "A label such as W1 counts that element's sites, in the structure's order.", "The values with spin–orbit coupling rest on a further run, with no atom moved and the spins started along c. All the others leave it out.", "r²SCAN puts the magnetic metals Cr, Fe and Co too low in energy beside many of their compounds, so one that has been made can seem unstable, most of all where that element is among its competing phases.", "Plain r²SCAN's moments in the antiferromagnetic metals that we tested were about right where the measured ones are large, but 1 to 2 μB too high where those are about 2 μB or less. Plain r²SCAN also gives moments, small or large, to many metals that have no magnetic order."], "caution": "Some of these results are doubtful; see the notes after them.", "values": {"magnetic_order": "antiferromagnetic", "kind_of_order_is_decided_in_this_method": true, "net_moment_μB_per_formula_unit": 0.0, "site_moments_μB": {"W1": [0.09, -0.09], "Fe": [3.25, -3.25]}, "with_spin_orbit": {"sizes_of_spin_moments_μB": {"Fe": 3.23}}, "without_it_on_the_same_k_points": {"sizes_of_spin_moments_μB": {"Fe": 3.25}}, "list_of_orders": [{"order": "the ground state's order (spins opposed in all of the Fe–Fe pairs at 2.77 Å and none at 19.03 Å)", "energy_meV_per_magnetic_atom": -36}, {"order": "spins opposed in half of the Fe–Fe pairs at 2.77 Å and none at 19.03 Å", "energy_meV_per_magnetic_atom": -30}, {"order": "spins opposed in all of the Fe–Fe pairs at 2.77 Å and all at 19.03 Å", "energy_meV_per_magnetic_atom": -28}, {"order": "spins opposed in all of the Fe–Fe pairs at 2.77 Å and half at 19.03 Å", "energy_meV_per_magnetic_atom": -21}, {"order": "parallel spins", "energy_meV_per_magnetic_atom": 0}]}, "structure": {"cell": {"a": 2.768, "c": 19.016}, "sites": [["W", "2g", 0, 0, 0.1924], ["W", "2g", 0, 0, 0.3974], ["Fe", "1a", 0, 0, 0], ["Ir", "1d", 0.5, 0.5, 0.5], ["Ir", "2h", 0.5, 0.5, 0.092], ["Ir", "2h", 0.5, 0.5, 0.2948]], "relaxed_in": "r²SCAN", "starting_structure": "a calculated one from the Alexandria database"}, "ground_state": {"method": "r²SCAN", "program": "dft", "energy_above_hull_meV_per_atom": 31}, "notes_on_the_results": {"notes": ["By their coarse meshes of k-points, the list's energies can be several meV off.", "Spins are opposed in all of the Fe–Fe pairs at 2.77 Å and in none at 3.92 Å. The spins form alternating (110) layers, 2.0 Å apart.", "This is the lowest state found from ten collinear starts. The list's distances and energies, per Fe, are from rougher runs with fewer k-points, on the structure relaxed from parallel spins. With the two compared states relaxed and with the full k-points, this state lies 22 meV per Fe below parallel spins. The list leaves out further states, from −19.0 up."]}}